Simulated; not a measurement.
{"formula": "WRh3Zn2", "space_group": "P4/mmm", "property": "optical response and colour of a metal", "method": {"name": "r²SCAN", "program": "dft", "known_error": "In our tests on 21 metals, its reflectance near 633 nm missed the measured one by 4 percentage points in the median, but by 19 to 28 in copper, TiN and AuAl₂, and in an earlier test by 38 in VN."}, "notes": ["The spectrum is that of independent particles, without local fields or spin–orbit coupling. The free electrons' damping isn't calculated, but taken as 0.1 eV. The transitions between bands are smeared by 0.1 eV, and their lifetimes, which would smooth peaks and dips, are left out.", "A reflectance is a flat surface's at normal incidence, and the colour is that of its mirror reflection in daylight. They and ε are means over polarisations. The film is free-standing and has that mean ε, and the sunlight is AM1.5G. The sphere is far smaller than the wavelength, and a value for a range is a mean over photon energy.", "The lowest plasmon is taken as the first energy at which ε₁ rises through zero with an ε₂ under 2, or under 5 if that zero is sharp. The strongest peak of energy loss can lie far higher. Over 8 eV ε₁ often grazes zero, so the plasmon can be many eV wide, and another zero could have counted. Its energy hasn't been tested against measurement."], "structure": {"cell": {"a": 2.847, "c": 10.174}, "sites": [["W", "1a", 0, 0, 0], ["Rh", "1d", 0.5, 0.5, 0.5], ["Rh", "2h", 0.5, 0.5, 0.1767], ["Zn", "2g", 0, 0, 0.3429]], "relaxed_in": "r²SCAN", "starting_structure": "a calculated one from the Alexandria database"}, "values": {"unscreened_plasma_energy_of_free_electrons_eV": 6.06, "least_unscreened_plasma_energy_over_polarisations_eV": 4.82, "polarisation_of_plasmon_and_onset": "across c", "lowest_plasmon_eV": 20.44, "interband_onset_eV": null, "reflectance_percent": {"450 nm": 54, "550 nm": 61, "633 nm": 60, "650 nm": 60}, "permittivity_at_633_nm": {"ε1": -2.0, "ε2": 26}, "interband_ε2": {"0.5 eV": 52, "0.75 eV": 41, "1 eV": 30, "1.25 eV": 29, "1.5 eV": 27, "2 eV": 25, "3 eV": 16, "5 eV": 9.0}, "plasmonic_quality_−ε1/ε2_at_633_nm": 0.08, "colour_CIELAB": {"L*": 82, "a*": -2, "b*": 5, "C*": 6}, "sunlight_absorbed_by_an_opaque_piece_percent": 36, "daylight_through_a_10_nm_film_percent": 19, "width_of_hyperbolic_range_eV": 0.0, "absorption_of_a_small_sphere_in_water_um2_per_um3": {"400 to 700 nm": 13, "700 to 1350 nm": 4.8}, "mean_interband_ε2_from_800_to_2500_nm": 35}, "ground_state": {"method": "r²SCAN", "program": "dft", "energy_above_hull_meV_per_atom": 37, "magnetic_order": "none"}, "notes_on_the_results": {"notes": ["The free electrons' plasma energy is 6.06 eV (6.6 across c and 4.8 along c). The plasmon is given for light polarised across c, where the crystal conducts best. That polarisation's ε₁ first rises through zero at 1.41 eV, but with an ε₂ of 25 that is too damped to count as a plasmon. The lowest zero that is sharp, or has little loss, is the plasmon at 20.44 eV.", "For light polarised across c, the ε₂ of the transitions between bands is already over 1 at 0.3 eV, the lowest energy that is looked at, so no onset is given. A clear window, in which it stays under 1 just above the plasmon, is looked for only where the plasmon lies under 5 eV.", "At 633 nm, by axis, ε is 0.87 + 27i across c and −7.8 + 23i along c. Depending on the polarisation, it reflects 58% across c and 63% along c, a contrast of 5 points.", "The absorption of a small sphere of it in water has no strong, clear peak between 0.5 and 5 eV, but rises to 60 μm² per μm³ by 5 eV. The sphere's plasmon needs ε₁ near −3.5 and a small ε₂.", "From 1.42 eV to 2.02 eV, ε₁ is negative for one polarisation and positive for another, and that is the widest of several such stretches. But to count as hyperbolic it has to be larger in size than ε₂ in both, and no such range is 0.05 eV wide. Within that stretch it comes nearest at 1.80 eV, where ε is 2.4 + 26i across c and −11 + 23i along c."]}, "run_times": {"this_property": ["r²SCAN single point with independent-particle optics (6 atoms, 726 k-points, 363-point k-mesh for the optics, 93 bands, k·p interpolation between the k-points): 62 s on 4 vCPUs (AMD EPYC)."]}}